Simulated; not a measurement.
{"fragment": "CHOH", "formula": "CH2O", "covered_by": "chd*, 2 in the cell, or 1.2 a nm²", "abbreviations": {"chd": "1,3-cyclohexadiene, C6H8"}, "face": "Ru(10-15)", "about": "Part of a network of reactions for the thermal atomic layer deposition of Ru on itself. The slab was cut from the crystal at rev-vdW-DF2's lattice (a = 2.711, c = 4.276 Å), and is 7.2 Å thick, with its lowest 50% of atoms held. It has narrow (0001) terraces, between steps of both close-packed sorts. In rev-vdW-DF2's tests of this slab with Cl, CO and an adatom, a finer k-mesh than the energies' moved an energy of adsorption by up to 0.01 eV (0.6%), a wider cell (where the site was the same) by 0.01 eV (0.6%), and more held layers by 0.13 eV (7.0%), where the percentages are of those energies' mean size.", "method": "Plane-wave PAW DFT in our DFT code. rev-vdW-DF2 made the structures and vibrations, from starts that learned potentials proposed, and r²SCAN+rVV10, optB88-vdW and RPBE are single points on those structures. optB88-vdW is close kin to rev-vdW-DF2, so their agreement shows little. RPBE has no dispersion, so it binds large fragments too weakly, to the slab and to each other. A star marks what is adsorbed. Energies are electronic, with no zero-point energy unless they say so. PET-MAD ran with D3 dispersion. The slab is Ru100, with its lowest 50 atoms held, in a cell of 1.69 nm² by 25 Å, with a dipole correction. Its k-mesh is 2×2 shifted for structures and 2×2 shifted for energies, which are extrapolated from a Gaussian smearing of 0.2 eV. Each energy had a search for lower electronic states. rev-vdW-DF2's also tested for a magnet, and the other methods have spin only where it found one. In a bond or a structure the slab's atoms are marked (s) and the layer's (l), and z is from the slab's highest atom under the layer alone. Atoms count as bonded within 1.22 times the sum of their covalent radii plus 0.1 Å, and hollows of different stacking aren't told apart. Wavenumbers are with the slab held still, so by the reduced mass the stretch of a bond to one of its atoms is too low, by up to about half where that atom is much the lighter. The layer is held still too, so the stretch of a heavy atom's bond to one of its light atoms can be several times too low. The layer's copies are spectators, and whatever the equation names is added to them. Every structure has that same count, which stay whole on the slab but are arranged anew, and its energy is taken against the layer alone, as its own search arranged it, which needn't be the lowest way. What is added can squeeze the spectators into the rest of a small cell, which can cost more than on a wide face at this coverage. Only a metal atom that is added, bare or in a complex, may bond to spectators, and not if one of its ligands is their like. Any other bond to one counts as another species, and so as another step. Whether such a layer would form, or last at a process's temperature, isn't tested here.", "the_layer_alone_in_rev-vdW-DF2": {"copies_by_their_bonds": {"C to 1 Ru (×4)": 2}}, "known_errors": ["Against 9 binding energies of H, O and small molecules on Ru, Rh and Ir, derived from measurements, the mean absolute error was 0.33 eV (29% of the mean size) in rev-vdW-DF2, 0.49 (43%) in r²SCAN+rVV10, 0.33 (29%) in optB88-vdW and 0.29 (25%) in RPBE. In rev-vdW-DF2, all of them were too strong. RPBE's error is mostly that of NH₃ and two alkanes, which it binds too weakly or not at all. In rev-vdW-DF2, 7 differences between them of over 0.2 eV (0.61 on average) were 25% off, and 100% had the right sign. So rev-vdW-DF2 missed our pass mark (0.2 eV and 25%, with differences under 50% off and 85% right in sign). Trends between faces are barely tested. No measured case had a halogen, a precursor or a large ligand, or was on Mo or a compound.", "That check is of clean faces. Among spectators only two values were checked, water's binding among O on Ru and CO's barrier to burning among O on Rh (with 0.44 of a layer, against the measured 0.5), and the mean absolute error was 0.18 eV (20% of the mean size) in rev-vdW-DF2, 0.33 (37%) in r²SCAN+rVV10, 0.18 (21%) in optB88-vdW and 0.27 (30%) in RPBE. These are too few for a pass.", "A lower arrangement may exist. A fragment that is no step's reactant has seldom had such a start.", "Of 161 random states and tops on covered faces, a search twice as long from another seed found one lower by over 0.1 eV for 29 (18%), by 1.12 eV at most, and only a higher one for 25. It found one for 1 of the 2 that had none.", "In 14 random cases with no spin in the narrower cells, VASP's r²SCAN+rVV10 gave the saddles' heights over their two ends within 0.008 eV of this program's on average (1.0% of their mean size), and 0.04 eV at worst."], "search": "The learned potential PET-MAD relaxed 66 starts, and then 32 changes to the lowest. Some were set aside, as it bonded to a spectator (1 start). Another learned potential relaxed the lowest again. DFT relaxed 3 of the proposed structures.", "reaction": "CH4(g) + H2O(g) → CHOH* + 2 H2(g)", "its_energy_eV": {"covered": {"rev-vdW-DF2": 0.81, "r²SCAN+rVV10": 0.88, "optB88-vdW": 0.79, "RPBE": 1.51, "range": "0.72 eV, 72% of their mean size (0.09 eV without RPBE)", "signs": "agree"}, "clean": {"rev-vdW-DF2": 0.85, "r²SCAN+rVV10": 0.91, "optB88-vdW": 0.85, "RPBE": 1.5}}, "rise_from_the_clean_face_eV": {"rev-vdW-DF2": -0.05, "r²SCAN+rVV10": -0.03, "optB88-vdW": -0.06, "RPBE": 0.01, "range": "0.07 eV, of values near zero (0.03 eV without RPBE)", "signs": "too near zero to tell"}, "in_rev-vdW-DF2": {"bonded": "C to 2 Ru", "bonded_on_the_clean_face": "C to 2 Ru", "bonds_to_the_slab_Å": {"C1–Ru(s)": [2.05, 2.05]}, "own_bonds_Å": {"C1–H2": 1.11, "C1–O3": 1.39, "O3–H4": 0.99}, "bader_charge_e": -0.32, "bader_charges_e": {"C1": 0.16, "H2": 0.05, "O3": -1.05, "H4": 0.53}, "work_function_eV": {"the_layer_alone": 4.21, "with_it": 4.3}, "wavenumbers_cm-1": "92 114 235 392 454 459 707 1000 1111 1319 2919 3270", "to_the_nearest_spectators_Å": ["H4–H(l) 2.56", "O3–H(l) 3.74"], "structure_Å": "C1 0.00 0.00 1.48; H2 0.64 0.35 2.31; O3 -1.13 -0.62 2.01; H4 -1.67 -0.92 1.23; Ru(s) -0.39 1.43 0.07; Ru(s) 0.99 -1.10 0.06; H(l) -3.78 -1.82 2.35; H(l) -0.84 -4.28 2.75"}, "notes": ["Some of the clean face's values are from a cell of another width."], "run_times": ["a search for a fragment's layers with the learned potential PET-MAD (198 atoms): 7,000 s on 16 vCPUs (AMD EPYC).", "anneals by molecular dynamics, and relaxations with a learned potential, and not DFT (128 atoms): 88 s on one shared H100.", "relaxations with a learned potential, and not DFT, 2 runs (128 to 132 atoms): 1 to 2 s each on one shared H100.", "rev-vdW-DF2 relaxation of a slab in our DFT code, 7 runs (128 to 132 atoms): 254 to 761 s each on 16 vCPUs (AMD EPYC).", "rev-vdW-DF2 single point on a slab in our DFT code, with a search for lower electronic states, 3 runs (128 to 132 atoms): 129 to 612 s each on 16 vCPUs (AMD EPYC, Intel Xeon).", "a search for a fragment's poses with the learned potential PET-MAD (104 atoms): 361 s on 16 vCPUs (Intel Xeon).", "a search for a fragment's poses among spectators with the learned potential PET-MAD (132 atoms): 535 s on 16 vCPUs (Intel Xeon).", "r²SCAN+rVV10 single point on a slab in our DFT code, with a search for lower electronic states, 2 runs (128 to 132 atoms): 281 to 284 s each on 16 vCPUs (AMD EPYC).", "optB88-vdW single point on a slab in our DFT code, with a search for lower electronic states, 2 runs (128 to 132 atoms): 74 to 104 s each on 16 vCPUs (AMD EPYC).", "RPBE single point on a slab in our DFT code, with a search for lower electronic states, 2 runs (128 to 132 atoms): 68 to 83 s each on 16 vCPUs (AMD EPYC).", "rev-vdW-DF2 force constants of an adsorbate by finite differences in our DFT code (132 atoms): 3,949 s on 16 vCPUs (Intel Xeon)."]}